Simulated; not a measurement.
{"formula": "CrSb", "space_group": "P6_3/mmc", "property": "Bader charges", "method": {"name": "r²SCAN, with Bader's analysis of the density", "program": "our DFT code", "known_error": "In our tests on over 100 crystals, our DFT code's and VASP's mean charges of an element differed by 0.01 e in the median, and by about 0.3 e at most, in perchlorates, where our DFT code's match a calculation with all the electrons."}, "notes": ["A Bader charge is not an oxidation state: in a salt it's usually smaller, and in an alloy it also counts how the atoms share the space.", "Our own script averages the atoms' charges, and gives any maximum of the density on a bond between two like atoms of a non-metal or metalloid to those atoms.", "Electrons between the atoms, as in an electride, count as an atom's unless the density has a maximum there.", "The values leave out spin–orbit coupling.", "The remaining notes are on the crystal's structure and ground state.", "r²SCAN can give a metal moments that are too large, or that the real one lacks, and can choose the wrong order.", "r²SCAN's large moments on Cr made several metals' volumes over 5% too large in our tests."], "caution": "The crystal's structure or ground state is in some doubt; see the notes after the results.", "structure": {"cell": {"a": 4.171, "c": 5.541}, "sites": [["Cr", "2a", 0, 0, 0], ["Sb", "2c", "1/3", "2/3", 0.25]], "relaxed_in": "r²SCAN", "starting_structure": "a measured one from the Crystallography Open Database"}, "values": {"mean_charges_e": {"Cr": 0.7, "Sb": -0.7}, "mean_basin_volumes_Å3": {"Cr": 13.0, "Sb": 28.8}}, "ground_state": {"method": "r²SCAN", "program": "our DFT code", "energy_above_hull_meV_per_atom": 0, "magnetic_order": "antiferromagnetic"}, "notes_on_the_results": {"notes": ["The remaining notes are on the crystal's structure and ground state.", "Its volume ends 5% larger than in the measured structure from which it began, which is beyond the usual error."]}, "run_times": {"this_property": ["Our DFT code, r²SCAN single point with Bader charges (4 atoms, 3,072 k-points, spin-polarised): 19 s on 16 vCPUs (Intel Xeon)."]}}